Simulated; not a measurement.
{"formula": "ZnGa4Al15", "space_group": "P4/mmm", "property": "optical response and colour of a metal", "method": {"name": "r²SCAN", "program": "dft", "known_error": "In our tests on 21 metals, its reflectance near 633 nm missed the measured one by 4 percentage points in the median, but by 19 to 28 in copper, TiN and AuAl₂, and in an earlier test by 38 in VN."}, "notes": ["The spectrum is that of independent particles, without local fields or spin–orbit coupling. The free electrons' damping isn't calculated, but taken as 0.1 eV. The transitions between bands are smeared by 0.1 eV, and their lifetimes, which would smooth peaks and dips, are left out.", "A reflectance is a flat surface's at normal incidence, and the colour is that of its mirror reflection in daylight. They and ε are means over polarisations. The film is free-standing and has that mean ε, and the sunlight is AM1.5G. The sphere is far smaller than the wavelength, and a value for a range is a mean over photon energy.", "The lowest plasmon is taken as the first energy at which ε₁ rises through zero with an ε₂ under 2, or under 5 if that zero is sharp. The strongest peak of energy loss can lie far higher. Over 8 eV ε₁ often grazes zero, so the plasmon can be many eV wide, and another zero could have counted. Its energy hasn't been tested against measurement."], "structure": {"cell": {"a": 4.001, "c": 20.024}, "sites": [["Zn", "1a", 0, 0, 0], ["Ga", "2g", 0, 0, 0.1992], ["Ga", "2g", 0, 0, 0.3996], ["Al", "1c", 0.5, 0.5, 0], ["Al", "2e", 0, 0.5, 0.5], ["Al", "2h", 0.5, 0.5, 0.1986], ["Al", "2h", 0.5, 0.5, 0.3994], ["Al", "4i", 0, 0.5, 0.098], ["Al", "4i", 0, 0.5, 0.2991]], "relaxed_in": "r²SCAN", "starting_structure": "a calculated one from the Alexandria database"}, "values": {"unscreened_plasma_energy_of_free_electrons_eV": 11.02, "least_unscreened_plasma_energy_over_polarisations_eV": 10.68, "polarisation_of_plasmon_and_onset": "none, as they are those of the mean ε", "lowest_plasmon_eV": 15.3, "interband_onset_eV": null, "reflectance_percent": {"450 nm": 91, "550 nm": 90, "633 nm": 89, "650 nm": 89}, "permittivity_at_633_nm": {"ε1": -62, "ε2": 32}, "interband_ε2": {"0.5 eV": 199, "0.75 eV": 81, "1 eV": 32, "1.25 eV": 19, "1.5 eV": 27, "2 eV": 28, "3 eV": 6.5, "5 eV": 1.2}, "plasmonic_quality_−ε1/ε2_at_633_nm": 1.9, "colour_CIELAB": {"L*": 96, "a*": 0, "b*": -1, "C*": 1}, "sunlight_absorbed_by_an_opaque_piece_percent": 9, "daylight_through_a_10_nm_film_percent": 7, "width_of_hyperbolic_range_eV": 0.0, "absorption_of_a_small_sphere_in_water_um2_per_um3": {"400 to 700 nm": 2.4, "700 to 1350 nm": 1.0}, "mean_interband_ε2_from_800_to_2500_nm": 55}, "ground_state": {"method": "r²SCAN", "program": "dft", "energy_above_hull_meV_per_atom": 51, "magnetic_order": "none"}, "notes_on_the_results": {"notes": ["The free electrons' plasma energy is 11.02 eV (11.2 across c and 10.7 along c). With the transitions between bands, the lowest plasmon lies at 15.30 eV, where the mean ε₁ rises through zero and ε₂, with the free electrons' part, is 0.07.", "Up to 8 eV, the mean ε₂ of the transitions between bands has a local peak of 62 at 1.7 eV. It is already over 1 at 0.3 eV, the lowest energy that is looked at, so no onset is given. A clear window, in which it stays under 1 just above the plasmon, is looked for only where the plasmon lies under 5 eV.", "Between 0.5 and 5 eV, a small sphere of it in water absorbs with its most prominent peak at 1.56 eV, where its cross-section for each volume is 2.6 μm² per μm³ and ε is −35 + 38i for the polarisation that absorbs most. By 5 eV that cross-section has risen further, to 19. The sphere's plasmon needs ε₁ near −3.5 and a small ε₂."]}, "run_times": {"this_property": ["r²SCAN single point with independent-particle optics (20 atoms, 256 k-points, 128-point k-mesh for the optics, 157 bands, k·p interpolation between the k-points): 1.7 min on 16 vCPUs (AMD EPYC)."]}}